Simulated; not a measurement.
{"material": "amorphous Sn₄₆Hf₃₀Zn₁₄In₁₀ oxide", "family": "amorphous oxide semiconductors", "design": {"base": "Sn", "second": "Hf", "second_percent": 30, "third": "In", "third_percent": 10, "fourth": "Zn", "fourth_percent": 14}, "nominal_atomic_percent": {"Hf": 10.68, "In": 3.56, "O": 64.41, "Sn": 16.37, "Zn": 4.98}, "method": "One cell of this glass, which learned potentials quenched from the melt and DFT then relaxed. One cell's values scatter about the glass's. Springs kept the hot anions from pairing. So fast a quench leaves more disorder than a real glass has, and the composition may really crystallise or unmix. VASP then calculated the cells in r²SCAN+rVV10 at one k-point, without spin. A cell counts as relaxed if no force is over 0.15 eV/Å. A learned potential proposes how the ions follow a strain or a field, and directions in which it slides are pinned. That can leave one cell's modulus a fifth too high. The moduli are Voigt's averages, an upper bound. Neighbours are counted within 1.32 times the cation's usual distance to its three nearest anions, and their means are over the cations. The mean bond length averages each kind of bond's median. The formation energy is from the elements' crystals and molecules, whose runs had their own cutoff and k-meshes, with no correction. The electrons' responses are plain r²SCAN's. The spectrum is of independent electrons on a finer mesh, with the empty bands raised by HSE06's shift. Tauc's line is fitted where α is 30,000 to 200,000 per cm, and no gap is given where it ends well below the cells' lowest transitions. The index is at 633 nm, from ε∞ in a finite field, with that spectrum's dispersion.", "check_against_measurements": {"summary": "Against measurements on dense films and bulk glasses of oxides and oxynitrides, this method's mean error, and its root-mean-square error in a change, were: density 1% low and 5% (45 cases); Young's modulus 18% low and 21% (29 cases); index 1% high and 3% (34 cases); dielectric constant κ 3% low and 37% (76 cases); Tauc gap 13% low and 23% (31 cases, and 1 with no value). Over amorphous materials of all sorts, they were 1% high and 2% for 50 bond lengths, and 1% high and 13% for 53 coordination numbers. No formation energy or thermal conductivity was compared.", "properties": {"density": {"bar": "met", "least_change_taken_as_resolved": "12%"}, "Young's modulus": {"bar": "missed, with an error in a change of 21% (23% among films), against a bar of 11% and 64% for predicting no change", "least_change_taken_as_resolved": "26%"}, "refractive index": {"bar": "missed, with an error in a change of 4.1% among films, against a bar of 3.5% and 19% for predicting no change", "least_change_taken_as_resolved": "7%"}, "dielectric constant κ": {"bar": "missed, with an error in a change of 37% (45% among films), against a bar of 15% and 90% for predicting no change", "least_change_taken_as_resolved": "57%"}, "mean bond length": {"bar": "missed, with an error in a change of 2.7% among films, against a bar of 2% and 22% for predicting no change", "least_change_taken_as_resolved": "4%"}, "mean coordination number": {"bar": "missed, with an error in a change of 13% (15% among films), against a bar of 10% and 69% for predicting no change", "least_change_taken_as_resolved": "17%"}}}, "atoms_in_the_cell": {"Hf": 10, "In": 4, "O": 63, "Sn": 16, "Zn": 5}, "density_g_per_cm3": 7.329, "youngs_modulus_gpa": 107.275, "mean_coordination": 5.657, "mean_bond_length_angstrom": 2.068, "formation_energy_ev_per_atom": -2.323, "bulk_modulus_gpa": 108.084, "shear_modulus_gpa": 40.191, "failures": [], "structure_from_the_learned_potential": {"cubic_cell_side_angstrom": 10.742, "positions_angstrom": {"Hf": [[7.291, 5.893, 0.233], [4.871, 2.962, 10.095], [9.056, 3.348, 1.277], [4.412, 7.106, 2.245], [6.713, 3.604, 6.799], [7.854, 0.917, 5.309], [10.628, 0.225, 2.901], [0.763, 7.369, 8.511], [9.347, 8.796, 0.294], [5.893, 8.848, 10.164]], "In": [[6.339, 6.214, 4.647], [10.162, 3.106, 4.749], [2.545, 0.554, 5.66], [1.393, 5.322, 0.96]], "O": [[8.769, 4.615, 10.425], [3.371, 6.088, 0.927], [4.646, 7.507, 8.982], [1.167, 1.966, 4.344], [1.135, 0.781, 10.044], [3.078, 3.942, 9.764], [5.041, 3.798, 7.882], [9.608, 7.788, 7.068], [1.844, 0.625, 2.244], [9.554, 1.088, 4.259], [6.335, 1.848, 9.224], [1.37, 7.71, 6.452], [10.346, 1.711, 1.559], [4.573, 7.248, 5.705], [1.769, 8.954, 9.081], [5.781, 7.405, 0.787], [3.429, 1.338, 0.443], [6.628, 8.57, 6.408], [0.23, 9.432, 1.307], [3.216, 2.581, 5.881], [7.931, 1.698, 0.712], [8.865, 10.311, 6.363], [5.046, 5.419, 3.05], [2.982, 5.524, 7.454], [8.335, 6.833, 4.283], [2.128, 3.595, 2.003], [3.044, 9.05, 1.3], [3.63, 10.249, 4.08], [9.465, 1.935, 8.949], [4.226, 10.226, 6.566], [5.414, 10.381, 1.588], [10.164, 5.118, 5.284], [8.747, 9.932, 2.51], [2.911, 7.486, 3.621], [6.571, 10.535, 4.183], [0.935, 2.958, 7.862], [8.353, 4.304, 7.869], [7.351, 2.073, 3.234], [4.279, 2.251, 3.414], [2.126, 5.01, 4.599], [0.276, 3.696, 0.05], [1.739, 6.229, 9.806], [5.595, 4.993, 10.196], [5.883, 8.044, 3.509], [10.603, 5.545, 7.988], [7.346, 7.696, 9.245], [9.293, 9.971, 9.204], [6.966, 5.863, 6.635], [8.352, 7.333, 1.282], [8.427, 2.77, 5.851], [0.466, 6.675, 2.234], [9.965, 4.075, 2.85], [6.18, 4.082, 4.885], [3.613, 1.712, 8.542], [6.744, 10.211, 8.536], [10.097, 7.488, 9.879], [5.451, 2.807, 1.176], [7.489, 9.923, 0.267], [7.406, 4.624, 1.834], [6.298, 1.55, 6.542], [4.47, 10.148, 9.562], [0.606, 9.38, 4.024], [0.953, 10.734, 6.748]], "Sn": [[8.012, 0.788, 9.665], [2.917, 3.466, 7.673], [5.228, 9.274, 5.049], [1.484, 8.38, 2.517], [3.838, 0.538, 2.338], [9.045, 5.868, 6.695], [5.955, 3.534, 2.926], [2.644, 3.263, 3.982], [3.731, 5.884, 9.625], [5.148, 0.615, 7.935], [2.698, 6.55, 5.639], [1.46, 2.109, 0.775], [8.155, 9.001, 7.704], [10.097, 3.855, 8.886], [7.166, 0.389, 2.116], [2.613, 10.196, 10.279]], "Zn": [[9.848, 5.92, 3.479], [7.888, 8.211, 3.024], [5.68, 7.15, 7.437], [0.067, 9.225, 5.94], [0.35, 0.98, 8.237]]}}, "structure_relaxed_by_dft": {"cubic_cell_side_angstrom": 10.747, "positions_angstrom": {"Hf": [[7.288, 5.909, 0.24], [4.867, 2.939, 10.112], [9.078, 3.36, 1.278], [4.405, 7.119, 2.25], [6.712, 3.607, 6.81], [7.839, 0.927, 5.298], [10.662, 0.263, 2.921], [0.768, 7.357, 8.505], [9.354, 8.808, 0.304], [5.886, 8.864, 10.194]], "In": [[6.342, 6.207, 4.641], [10.169, 3.111, 4.773], [2.543, 0.528, 5.633], [1.378, 5.333, 0.972]], "O": [[8.761, 4.624, 10.427], [3.364, 6.083, 0.947], [4.665, 7.485, 9.021], [1.156, 1.944, 4.303], [1.141, 0.785, 10.032], [3.069, 3.922, 9.777], [5.029, 3.806, 7.902], [9.602, 7.795, 7.086], [1.873, 0.623, 2.212], [9.552, 1.105, 4.271], [6.336, 1.848, 9.237], [1.338, 7.709, 6.439], [10.383, 1.733, 1.565], [4.564, 7.251, 5.71], [1.789, 8.954, 9.046], [5.785, 7.407, 0.804], [3.449, 1.364, 0.419], [6.617, 8.571, 6.427], [0.245, 9.455, 1.309], [3.183, 2.575, 5.87], [7.983, 1.693, 0.717], [8.852, 10.315, 6.365], [5.048, 5.418, 3.035], [2.958, 5.527, 7.447], [8.349, 6.837, 4.313], [2.139, 3.599, 1.994], [3.062, 9.031, 1.287], [3.655, 10.258, 4.056], [9.456, 1.935, 8.912], [4.226, 10.23, 6.556], [5.435, 10.376, 1.566], [10.205, 5.126, 5.306], [8.778, 9.951, 2.513], [2.911, 7.509, 3.634], [6.577, 10.523, 4.18], [0.928, 2.974, 7.864], [8.344, 4.313, 7.873], [7.348, 2.066, 3.251], [4.287, 2.26, 3.405], [2.147, 5.019, 4.566], [0.264, 3.701, 0.049], [1.74, 6.226, 9.819], [5.587, 4.97, 10.251], [5.896, 8.031, 3.514], [10.591, 5.552, 7.997], [7.36, 7.704, 9.286], [9.294, 9.978, 9.214], [6.959, 5.863, 6.632], [8.358, 7.344, 1.296], [8.406, 2.797, 5.84], [0.465, 6.694, 2.25], [9.968, 4.084, 2.865], [6.158, 4.077, 4.895], [3.615, 1.706, 8.531], [6.733, 10.206, 8.562], [10.131, 7.512, 9.895], [5.498, 2.739, 1.183], [7.5, 9.931, 0.276], [7.415, 4.625, 1.84], [6.304, 1.545, 6.562], [4.456, 10.139, 9.562], [0.64, 9.421, 4.037], [0.942, 0.007, 6.726]], "Sn": [[8.019, 0.794, 9.67], [2.916, 3.463, 7.673], [5.229, 9.265, 5.05], [1.489, 8.4, 2.521], [3.87, 0.553, 2.316], [9.044, 5.879, 6.685], [5.963, 3.54, 2.92], [2.637, 3.257, 3.969], [3.73, 5.866, 9.655], [5.142, 0.596, 7.938], [2.685, 6.555, 5.639], [1.48, 2.121, 0.749], [8.148, 9.006, 7.718], [10.085, 3.861, 8.891], [7.185, 0.391, 2.113], [2.595, 10.18, 10.286]], "Zn": [[9.862, 5.931, 3.497], [7.905, 8.229, 3.045], [5.662, 7.144, 7.445], [0.022, 9.245, 5.945], [0.361, 0.998, 8.22]]}}, "run_times": ["melt and quench on the learned potential PET-MAD-S 1.6 (with VASP's single points, to correct its pressure), 6 runs (98 to 101 atoms): 4,471 to 6,657 s each on 16 vCPUs (AMD EPYC).", "r²SCAN+rVV10 relaxation in VASP, 6 runs (98 to 101 atoms): 822 to 5,271 s each on 16 vCPUs (AMD EPYC, Intel Xeon).", "r²SCAN response to a field in VASP, 4 runs (99 to 101 atoms): 1,462 to 2,760 s each on 16 vCPUs (AMD EPYC, Intel Xeon).", "r²SCAN+rVV10 force constants in VASP, 4 runs (99 to 101 atoms): 1,708 to 2,346 s each on 16 vCPUs (AMD EPYC, Intel Xeon).", "r²SCAN+rVV10 elastic constants in VASP, 6 runs (98 to 101 atoms): 2,400 to 3,685 s each on 16 vCPUs (AMD EPYC, Intel Xeon).", "HSE06 levels in VASP, 4 runs (99 to 101 atoms): 168 to 390 s each on 16 vCPUs (AMD EPYC, Intel Xeon).", "r²SCAN optical spectrum in VASP, 4 runs (99 to 101 atoms): 1,456 to 1,596 s each on 16 vCPUs (AMD EPYC, Intel Xeon)."]}